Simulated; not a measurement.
{"material": "amorphous Ge₀.₉Ti₀.₁O₂ on GaN", "family": "amorphous insulators on GaN and silicon carbide", "design": {"channel": "GaN", "host": "Ge", "guest": "Ti", "share": 0.1, "nitrogen": 0}, "what": "one periodic stack of amorphous Ge₀.₉Ti₀.₁O₂ and GaN(0001), with two interfaces", "formula": "Ga120Ti4Ge36H18N120O89", "method": "Quenched from the melt with the learned potential PET-MAD, and partly relaxed in r²SCAN with the channel's inner planes held. The barriers use this stack's line-up, HSE06 edges for the channel, and dielectric-dependent PBE0 edges for the vibrating glass. The channel is two mirrored halves, whose backs are capped with hydrogen and face each other across a gap.", "check_against_measurements": {"summary": "Barriers for holes were compared with 18 photoemission values from three groups, mostly of simple oxides on GaN. A change of insulator within one group's values was 0.63 eV off, against 1.03 eV for predicting no change, but among the metal oxides alone it was hardly better than predicting no change. Barriers for electrons failed the same check (1.6 eV off, no better than no change), and oxynitrides, the interface's own dipole and the other properties are unchecked.", "properties": {"barrier for holes": {"bar": "missed, with an error in a change of 0.63 eV, where 0.5 was allowed and predicting no change gives 1.03", "least_change_taken_as_resolved": "0.65 eV"}}, "failed": {"barrier for electrons": "an error in a change of 1.63 eV, against a bar of 0.50 and 1.60 for predicting no change"}}, "known_limit": "Against 12 measured cases on GaN and SiC, ten of this method's conduction edges were within about 0.8 eV, as often high as low. MgO's was about 3 eV too low, and that of an oxide of Al and Ti 1.5 eV too high. So a change in the barrier for electrons between insulators was no better than predicting none.", "caveats": ["By our own rule, a cell is partly crystallised if its cations' strongest Bragg peak is over half a perfect crystal's. Glassy ones have 0.15 to 0.4 of it, and some lie between.", "The hybrid's gaps of these glasses can miss those of real films by about 2 eV either way. Silica's is 9.9 eV against a measured 8.9 (Afanas'ev and Stesmans, 2000), and MgO's barriers on GaN are 2.3 eV for holes and 0.1 for electrons, against a measured 1.2 and 2.8 (Supardan and colleagues, 2019)."], "quench_ps": 13.8, "partly_crystallised": false, "strongest_bragg_peak_of_the_cations": 0.208, "barriers_ev": {"electrons": 2.063, "holes": 1.526}, "r2scan_gap_at_one_k_point_ev": 1.24, "largest_force_left_ev_angstrom": 0.058, "structure_from_learned_potential": {"lattice_angstrom": [[9.567, 5.524, 0.0], [-9.567, 5.524, 0.0], [0.0, 0.0, 49.438]], "sites_fractional": [["Ga", 0.0011, 0.4933, 0.5687], ["Ga", 0.1577, 0.8237, 0.5671], ["Ga", 0.9988, 0.9978, 0.5662], ["Ga", 0.1667, 0.3258, 0.5664], ["Ga", 0.3308, 0.6642, 0.5663], ["Ga", 0.3389, 0.1597, 0.5724], ["Ga", 0.4995, 0.4978, 0.5669], ["Ga", 0.6669, 0.8342, 0.5691], ["Ga", 0.4967, 0.0104, 0.5683], ["Ga", 0.6604, 0.3265, 0.5682], ["Ga", 0.8303, 0.6622, 0.5655], ["Ga", 0.8252, 0.1641, 0.5679], ["N", 0.1628, 0.6595, 0.5539], ["N", 0.3212, 0.9901, 0.5544], ["N", 0.1712, 0.1621, 0.5555], ["N", 0.3329, 0.4981, 0.5546], ["N", 0.4992, 0.8377, 0.5572], ["N", 0.4966, 0.3293, 0.5552], ["N", 0.6639, 0.6663, 0.5541], ["N", 0.8307, 0.0003, 0.5547], ["N", 0.6645, 0.1676, 0.5529], ["N", 0.8333, 0.4949, 0.5556], ["N", 0.995, 0.8277, 0.5537], ["N", 0.9984, 0.3258, 0.5548], ["Ga", 0.1655, 0.6658, 0.5149], ["Ga", 0.3316, 0.9995, 0.5155], ["Ga", 0.1686, 0.1658, 0.5157], ["Ga", 0.3333, 0.4998, 0.5149], ["Ga", 0.5006, 0.8351, 0.516], ["Ga", 0.499, 0.3317, 0.5157], ["Ga", 0.6661, 0.667, 0.5149], ["Ga", 0.8328, 0.0004, 0.5154], ["Ga", 0.6665, 0.1671, 0.5145], ["Ga", 0.8333, 0.4985, 0.5155], ["Ga", 0.9998, 0.8326, 0.5146], ["Ga", 0.9993, 0.332, 0.5153], ["N", 0.0, 0.5, 0.502], ["N", 0.1667, 0.8333, 0.502], ["N", 0.0, 0.0, 0.502], ["N", 0.1667, 0.3333, 0.502], ["N", 0.3333, 0.6667, 0.502], ["N", 0.3333, 0.1667, 0.502], ["N", 0.5, 0.5, 0.502], ["N", 0.6667, 0.8333, 0.502], ["N", 0.5, 0.0, 0.502], ["N", 0.6667, 0.3333, 0.502], ["N", 0.8333, 0.6667, 0.502], ["N", 0.8333, 0.1667, 0.502], ["Ga", 0.0, 0.5, 0.4625], ["Ga", 0.1667, 0.8333, 0.4625], ["Ga", 0.0, 0.0, 0.4625], ["Ga", 0.1667, 0.3333, 0.4625], ["Ga", 0.3333, 0.6667, 0.4625], ["Ga", 0.3333, 0.1667, 0.4625], ["Ga", 0.5, 0.5, 0.4625], ["Ga", 0.6667, 0.8333, 0.4625], ["Ga", 0.5, 0.0, 0.4625], ["Ga", 0.6667, 0.3333, 0.4625], ["Ga", 0.8333, 0.6667, 0.4625], ["Ga", 0.8333, 0.1667, 0.4625], ["N", 0.1667, 0.6667, 0.4495], ["N", 0.3333, 1.0, 0.4495], ["N", 0.1667, 0.1667, 0.4495], ["N", 0.3333, 0.5, 0.4495], ["N", 0.5, 0.8333, 0.4495], ["N", 0.5, 0.3333, 0.4495], ["N", 0.6667, 0.6667, 0.4495], ["N", 0.8333, 1.0, 0.4495], ["N", 0.6667, 0.1667, 0.4495], ["N", 0.8333, 0.5, 0.4495], ["N", 0.0, 0.8333, 0.4495], ["N", 1.0, 0.3333, 0.4495], ["Ga", 0.1667, 0.6667, 0.4099], ["Ga", 0.3333, 1.0, 0.4099], ["Ga", 0.1667, 0.1667, 0.4099], ["Ga", 0.3333, 0.5, 0.4099], ["Ga", 0.5, 0.8333, 0.4099], ["Ga", 0.5, 0.3333, 0.4099], ["Ga", 0.6667, 0.6667, 0.4099], ["Ga", 0.8333, 1.0, 0.4099], ["Ga", 0.6667, 0.1667, 0.4099], ["Ga", 0.8333, 0.5, 0.4099], ["Ga", 0.0, 0.8333, 0.4099], ["Ga", 1.0, 0.3333, 0.4099], ["N", 0.0, 0.5, 0.397], ["N", 0.1667, 0.8333, 0.397], ["N", 0.0, 0.0, 0.397], ["N", 0.1667, 0.3333, 0.397], ["N", 0.3333, 0.6667, 0.397], ["N", 0.3333, 0.1667, 0.397], ["N", 0.5, 0.5, 0.397], ["N", 0.6667, 0.8333, 0.397], ["N", 0.5, 0.0, 0.397], ["N", 0.6667, 0.3333, 0.397], ["N", 0.8333, 0.6667, 0.397], ["N", 0.8333, 0.1667, 0.397], ["Ga", 0.0, 0.5, 0.3574], ["Ga", 0.1667, 0.8333, 0.3574], ["Ga", 0.0, 0.0, 0.3574], ["Ga", 0.1667, 0.3333, 0.3574], ["Ga", 0.3333, 0.6667, 0.3574], ["Ga", 0.3333, 0.1667, 0.3574], ["Ga", 0.5, 0.5, 0.3574], ["Ga", 0.6667, 0.8333, 0.3574], ["Ga", 0.5, 0.0, 0.3574], ["Ga", 0.6667, 0.3333, 0.3574], ["Ga", 0.8333, 0.6667, 0.3574], ["Ga", 0.8333, 0.1667, 0.3574], ["N", 0.1667, 0.6667, 0.3444], ["N", 0.3333, 1.0, 0.3444], ["N", 0.1667, 0.1667, 0.3444], ["N", 0.3333, 0.5, 0.3444], ["N", 0.5, 0.8333, 0.3444], ["N", 0.5, 0.3333, 0.3444], ["N", 0.6667, 0.6667, 0.3444], ["N", 0.8333, 1.0, 0.3444], ["N", 0.6667, 0.1667, 0.3444], ["N", 0.8333, 0.5, 0.3444], ["N", 0.0, 0.8333, 0.3444], ["N", 1.0, 0.3333, 0.3444], ["H", 0.3333, 1.0, 0.3238], ["H", 0.1667, 0.1667, 0.3238], ["H", 0.3333, 0.5, 0.3238], ["H", 0.5, 0.8333, 0.3238], ["H", 0.6667, 0.6667, 0.3238], ["H", 0.6667, 0.1667, 0.3238], ["H", 0.8333, 0.5, 0.3238], ["H", 0.0, 0.8333, 0.3238], ["H", 1.0, 0.3333, 0.3238], ["Ga", 0.0032, 0.5031, 0.9997], ["Ga", 0.1709, 0.8349, 0.9978], ["Ga", 0.0049, 0.0037, 0.0023], ["Ga", 0.1663, 0.3334, 0.0038], ["Ga", 0.3388, 0.6711, 0.001], ["Ga", 0.3334, 0.1712, 0.0007], ["Ga", 0.5051, 0.5011, 0.0041], ["Ga", 0.6709, 0.8375, 0.002], ["Ga", 0.492, 0.9918, 0.9995], ["Ga", 0.67, 0.3342, 0.9983], ["Ga", 0.8368, 0.6685, 0.002], ["Ga", 0.838, 0.1689, 0.9971], ["N", 0.1717, 0.6702, 0.0124], ["N", 0.3316, 0.0031, 0.0126], ["N", 0.1682, 0.1689, 0.0149], ["N", 0.3366, 0.5028, 0.0139], ["N", 0.5038, 0.8339, 0.0141], ["N", 0.5055, 0.3341, 0.0134], ["N", 0.6712, 0.6694, 0.0142], ["N", 0.8373, 0.005, 0.0128], ["N", 0.665, 0.162, 0.01], ["N", 0.8354, 0.5011, 0.0128], ["N", 0.0031, 0.8342, 0.0134], ["N", 0.9984, 0.3345, 0.013], ["Ga", 0.167, 0.6677, 0.0521], ["Ga", 0.3325, 0.9998, 0.0521], ["Ga", 0.1673, 0.1665, 0.0536], ["Ga", 0.3336, 0.5011, 0.0534], ["Ga", 0.5003, 0.8336, 0.0531], ["Ga", 0.501, 0.3325, 0.0528], ["Ga", 0.6679, 0.6677, 0.0535], ["Ga", 0.8343, 0.0018, 0.0525], ["Ga", 0.6665, 0.1658, 0.0512], ["Ga", 0.8335, 0.4998, 0.0524], ["Ga", 0.0011, 0.8335, 0.0527], ["Ga", 0.9986, 0.3332, 0.0525], ["N", 0.0, 0.5, 0.0655], ["N", 0.1667, 0.8333, 0.0655], ["N", 0.0, 0.0, 0.0655], ["N", 0.1667, 0.3333, 0.0655], ["N", 0.3333, 0.6667, 0.0655], ["N", 0.3333, 0.1667, 0.0655], ["N", 0.5, 0.5, 0.0655], ["N", 0.6667, 0.8333, 0.0655], ["N", 0.5, 0.0, 0.0655], ["N", 0.6667, 0.3333, 0.0655], ["N", 0.8333, 0.6667, 0.0655], ["N", 0.8333, 0.1667, 0.0655], ["Ga", 0.0, 0.5, 0.1051], ["Ga", 0.1667, 0.8333, 0.1051], ["Ga", 0.0, 0.0, 0.1051], ["Ga", 0.1667, 0.3333, 0.1051], ["Ga", 0.3333, 0.6667, 0.1051], ["Ga", 0.3333, 0.1667, 0.1051], ["Ga", 0.5, 0.5, 0.1051], ["Ga", 0.6667, 0.8333, 0.1051], ["Ga", 0.5, 0.0, 0.1051], ["Ga", 0.6667, 0.3333, 0.1051], ["Ga", 0.8333, 0.6667, 0.1051], ["Ga", 0.8333, 0.1667, 0.1051], ["N", 0.1667, 0.6667, 0.118], ["N", 0.3333, 1.0, 0.118], ["N", 0.1667, 0.1667, 0.118], ["N", 0.3333, 0.5, 0.118], ["N", 0.5, 0.8333, 0.118], ["N", 0.5, 0.3333, 0.118], ["N", 0.6667, 0.6667, 0.118], ["N", 0.8333, 1.0, 0.118], ["N", 0.6667, 0.1667, 0.118], ["N", 0.8333, 0.5, 0.118], ["N", 0.0, 0.8333, 0.118], ["N", 1.0, 0.3333, 0.118], ["Ga", 0.1667, 0.6667, 0.1576], ["Ga", 0.3333, 1.0, 0.1576], ["Ga", 0.1667, 0.1667, 0.1576], ["Ga", 0.3333, 0.5, 0.1576], ["Ga", 0.5, 0.8333, 0.1576], ["Ga", 0.5, 0.3333, 0.1576], ["Ga", 0.6667, 0.6667, 0.1576], ["Ga", 0.8333, 1.0, 0.1576], ["Ga", 0.6667, 0.1667, 0.1576], ["Ga", 0.8333, 0.5, 0.1576], ["Ga", 0.0, 0.8333, 0.1576], ["Ga", 1.0, 0.3333, 0.1576], ["N", 0.0, 0.5, 0.1705], ["N", 0.1667, 0.8333, 0.1705], ["N", 0.0, 0.0, 0.1705], ["N", 0.1667, 0.3333, 0.1705], ["N", 0.3333, 0.6667, 0.1705], ["N", 0.3333, 0.1667, 0.1705], ["N", 0.5, 0.5, 0.1705], ["N", 0.6667, 0.8333, 0.1705], ["N", 0.5, 0.0, 0.1705], ["N", 0.6667, 0.3333, 0.1705], ["N", 0.8333, 0.6667, 0.1705], ["N", 0.8333, 0.1667, 0.1705], ["Ga", 0.0, 0.5, 0.2101], ["Ga", 0.1667, 0.8333, 0.2101], ["Ga", 0.0, 0.0, 0.2101], ["Ga", 0.1667, 0.3333, 0.2101], ["Ga", 0.3333, 0.6667, 0.2101], ["Ga", 0.3333, 0.1667, 0.2101], ["Ga", 0.5, 0.5, 0.2101], ["Ga", 0.6667, 0.8333, 0.2101], ["Ga", 0.5, 0.0, 0.2101], ["Ga", 0.6667, 0.3333, 0.2101], ["Ga", 0.8333, 0.6667, 0.2101], ["Ga", 0.8333, 0.1667, 0.2101], ["N", 0.1667, 0.6667, 0.2231], ["N", 0.3333, 1.0, 0.2231], ["N", 0.1667, 0.1667, 0.2231], ["N", 0.3333, 0.5, 0.2231], ["N", 0.5, 0.8333, 0.2231], ["N", 0.5, 0.3333, 0.2231], ["N", 0.6667, 0.6667, 0.2231], ["N", 0.8333, 1.0, 0.2231], ["N", 0.6667, 0.1667, 0.2231], ["N", 0.8333, 0.5, 0.2231], ["N", 0.0, 0.8333, 0.2231], ["N", 1.0, 0.3333, 0.2231], ["H", 0.3333, 1.0, 0.2437], ["H", 0.1667, 0.1667, 0.2437], ["H", 0.3333, 0.5, 0.2437], ["H", 0.5, 0.8333, 0.2437], ["H", 0.6667, 0.6667, 0.2437], ["H", 0.6667, 0.1667, 0.2437], ["H", 0.8333, 0.5, 0.2437], ["H", 0.0, 0.8333, 0.2437], ["H", 1.0, 0.3333, 0.2437], ["O", 0.8256, 0.7064, 0.9627], ["O", 0.487, 0.1323, 0.5945], ["Ge", 0.1599, 0.4803, 0.6215], ["O", 0.535, 0.5149, 0.8258], ["Ge", 0.4573, 0.074, 0.7467], ["Ge", 0.6416, 0.3068, 0.9307], ["O", 0.9435, 0.0779, 0.8351], ["O", 0.8694, 0.4404, 0.7253], ["O", 0.6571, 0.5785, 0.7726], ["O", 0.9681, 0.2184, 0.6931], ["Ge", 0.7213, 0.2426, 0.6256], ["Ge", 0.5995, 0.0417, 0.9061], ["O", 0.5689, 0.1837, 0.6452], ["Ge", 0.6634, 0.691, 0.95], ["Ti", 0.8274, 0.784, 0.6844], ["O", 0.3534, 0.6372, 0.9612], ["Ge", 0.0686, 0.0173, 0.9009], ["O", 0.5169, 0.5304, 0.9653], ["O", 0.0716, 0.4014, 0.7546], ["Ge", 0.2219, 0.2018, 0.9414], ["O", 0.868, 0.6711, 0.705], ["O", 0.5758, 0.3956, 0.7009], ["Ge", 0.4016, 0.0843, 0.6298], ["O", 0.697, 0.2097, 0.6975], ["O", 0.0372, 0.0122, 0.9651], ["Ti", 0.6852, 0.3345, 0.7177], ["O", 0.7485, 0.4532, 0.8088], ["O", 0.6541, 0.7468, 0.6917], ["O", 0.1101, 0.8022, 0.9618], ["Ge", 0.0099, 0.7519, 0.7275], ["Ge", 0.238, 0.2616, 0.6331], ["O", 0.625, 0.6678, 0.9162], ["O", 0.707, 0.9989, 0.668], ["Ti", 0.0575, 0.5472, 0.9288], ["O", 0.1735, 0.0553, 0.8124], ["O", 0.0982, 0.0157, 0.8675], ["O", 0.6577, 0.5398, 0.6539], ["Ge", 0.3789, 0.7948, 0.9405], ["O", 0.4481, 0.4859, 0.8767], ["O", 0.1363, 0.8742, 0.706], ["O", 0.5069, 0.9716, 0.7651], ["Ge", 0.5228, 0.1381, 0.8489], ["O", 0.2998, 0.643, 0.6042], ["Ge", 0.5032, 0.4418, 0.6749], ["O", 0.7083, 0.8404, 0.7524], ["O", 0.0202, 0.5183, 0.9635], ["O", 0.419, 0.7651, 0.6807], ["O", 0.4088, 0.0396, 0.8232], ["O", 0.4473, 0.2906, 0.7994], ["O", 0.9887, 0.9757, 0.6026], ["O", 0.6963, 0.2068, 0.8398], ["O", 0.5561, 0.3954, 0.9213], ["O", 0.2864, 0.0202, 0.6591], ["O", 0.9444, 0.7955, 0.7557], ["Ge", 0.2657, 0.034, 0.6938], ["Ge", 0.1165, 0.1193, 0.8383], ["Ge", 0.339, 0.1069, 0.7992], ["O", 0.0848, 0.1395, 0.6498], ["O", 0.7122, 0.3861, 0.6075], ["O", 0.4836, 0.2678, 0.8598], ["Ge", 0.7848, 0.7598, 0.7698], ["O", 0.7998, 0.161, 0.75], ["Ge", 0.9393, 0.2576, 0.7716], ["O", 0.2209, 0.4255, 0.6494], ["O", 0.1835, 0.6279, 0.6475], ["O", 0.7583, 0.1471, 0.6028], ["O", 0.0111, 0.4586, 0.6053], ["O", 0.6066, 0.952, 0.7212], ["Ge", 0.8192, 0.3616, 0.8242], ["O", 0.1596, 0.5243, 0.7037], ["O", 0.0188, 0.374, 0.9178], ["Ge", 0.806, 0.1746, 0.678], ["O", 0.0952, 0.6699, 0.742], ["O", 0.9487, 0.8562, 0.916], ["O", 0.6857, 0.8268, 0.6061], ["O", 0.3833, 0.8833, 0.9698], ["Ge", 0.0473, 0.5022, 0.7305], ["O", 0.9145, 0.4629, 0.8532], ["Ge", 0.8419, 0.8408, 0.6166], ["O", 0.2407, 0.2938, 0.845], ["Ge", 0.0526, 0.1235, 0.6849], ["O", 0.1299, 0.7835, 0.6037], ["O", 0.7781, 0.0915, 0.9051], ["O", 0.7084, 0.3703, 0.9625], ["Ti", 0.2897, 0.5794, 0.6779], ["O", 0.4058, 0.5135, 0.6876], ["O", 0.1921, 0.3384, 0.9666], ["Ge", 0.9142, 0.1994, 0.9271], ["O", 0.3925, 0.3115, 0.6521], ["O", 0.292, 0.1546, 0.6117], ["O", 0.8509, 0.2916, 0.6505], ["O", 0.3444, 0.2108, 0.9649], ["O", 0.6615, 0.8299, 0.9647], ["O", 0.954, 0.5945, 0.9075], ["Ge", 0.8407, 0.4839, 0.8825], ["O", 0.8763, 0.819, 0.6493], ["Ge", 0.8686, 0.0111, 0.8028], ["Ge", 0.2484, 0.7601, 0.6224], ["O", 0.5084, 0.0323, 0.8768], ["O", 0.2219, 0.0728, 0.9199], ["O", 0.7323, 0.5537, 0.8758], ["O", 0.8592, 0.1718, 0.9604], ["O", 0.5915, 0.2514, 0.7489], ["O", 0.3116, 0.0463, 0.7665], ["O", 0.9246, 0.3348, 0.8025], ["O", 0.4125, 0.067, 0.7125], ["O", 0.5217, 0.8705, 0.9194], ["Ge", 0.5939, 0.8673, 0.6914], ["O", 0.9324, 0.9581, 0.6974], ["O", 0.0004, 0.1456, 0.7824], ["O", 0.5559, 0.1242, 0.932], ["O", 0.7489, 0.3284, 0.9023], ["O", 0.8437, 0.8407, 0.8017], ["O", 0.7137, 0.0035, 0.7941], ["Ge", 0.4233, 0.3813, 0.8479], ["O", 0.3989, 0.9187, 0.6252], ["O", 0.2112, 0.1591, 0.7003], ["O", 0.8105, 0.6642, 0.6044], ["O", 0.185, 0.3367, 0.6046], ["O", 0.2341, 0.6929, 0.9213], ["O", 0.3103, 0.3717, 0.9233], ["Ge", 0.6004, 0.4588, 0.7989], ["Ge", 0.5902, 0.5195, 0.8961], ["Ge", 0.3441, 0.4779, 0.951], ["O", 0.5104, 0.4821, 0.604], ["Ge", 0.9966, 0.8516, 0.9496], ["O", 0.0438, 0.1467, 0.9201], ["Ge", 0.6629, 0.5126, 0.6193], ["Ge", 0.6691, 0.98, 0.7566]]}, "structure_after_r2scan": {"lattice_angstrom": [[9.567, 5.524, 0.0], [-9.567, 5.524, 0.0], [0.0, 0.0, 49.438]], "sites_fractional": [["Ga", 0.0013, 0.4947, 0.5686], ["Ga", 0.1587, 0.8255, 0.567], ["Ga", 0.0003, 0.9998, 0.566], ["Ga", 0.1678, 0.3281, 0.5666], ["Ga", 0.3315, 0.6663, 0.5663], ["Ga", 0.3408, 0.163, 0.5721], ["Ga", 0.5006, 0.5, 0.5667], ["Ga", 0.6677, 0.8358, 0.5689], ["Ga", 0.4977, 0.0128, 0.5683], ["Ga", 0.6591, 0.3261, 0.5684], ["Ga", 0.831, 0.6639, 0.5656], ["Ga", 0.8267, 0.166, 0.5677], ["N", 0.1632, 0.6609, 0.5538], ["N", 0.3224, 0.992, 0.5545], ["N", 0.1724, 0.1647, 0.5554], ["N", 0.3337, 0.5002, 0.5546], ["N", 0.5001, 0.8396, 0.5571], ["N", 0.4976, 0.3319, 0.5548], ["N", 0.6651, 0.6682, 0.554], ["N", 0.8318, 0.0021, 0.5546], ["N", 0.6657, 0.1688, 0.5527], ["N", 0.8331, 0.496, 0.5556], ["N", 0.9959, 0.8293, 0.5537], ["N", 0.9996, 0.3276, 0.5548], ["Ga", 0.1656, 0.6659, 0.5149], ["Ga", 0.3317, 0.9996, 0.5156], ["Ga", 0.1687, 0.1664, 0.5158], ["Ga", 0.3336, 0.4999, 0.515], ["Ga", 0.5008, 0.8355, 0.5161], ["Ga", 0.4993, 0.332, 0.5156], ["Ga", 0.6663, 0.6672, 0.5149], ["Ga", 0.8328, 0.0007, 0.5154], ["Ga", 0.6667, 0.1673, 0.5145], ["Ga", 0.8334, 0.4987, 0.5156], ["Ga", 1.0, 0.8328, 0.5147], ["Ga", 0.9995, 0.3322, 0.5154], ["N", 0.0, 0.5, 0.502], ["N", 0.1667, 0.8333, 0.502], ["N", 0.0, 0.0, 0.502], ["N", 0.1667, 0.3333, 0.502], ["N", 0.3333, 0.6667, 0.502], ["N", 0.3333, 0.1667, 0.502], ["N", 0.5, 0.5, 0.502], ["N", 0.6667, 0.8333, 0.502], ["N", 0.5, 0.0, 0.502], ["N", 0.6667, 0.3333, 0.502], ["N", 0.8333, 0.6667, 0.502], ["N", 0.8333, 0.1667, 0.502], ["Ga", 0.0, 0.5, 0.4625], ["Ga", 0.1667, 0.8333, 0.4625], ["Ga", 0.0, 0.0, 0.4625], ["Ga", 0.1667, 0.3333, 0.4625], ["Ga", 0.3333, 0.6667, 0.4625], ["Ga", 0.3333, 0.1667, 0.4625], ["Ga", 0.5, 0.5, 0.4625], ["Ga", 0.6667, 0.8333, 0.4625], ["Ga", 0.5, 0.0, 0.4625], ["Ga", 0.6667, 0.3333, 0.4625], ["Ga", 0.8333, 0.6667, 0.4625], ["Ga", 0.8333, 0.1667, 0.4625], ["N", 0.1667, 0.6667, 0.4495], ["N", 0.3333, 1.0, 0.4495], ["N", 0.1667, 0.1667, 0.4495], ["N", 0.3333, 0.5, 0.4495], ["N", 0.5, 0.8333, 0.4495], ["N", 0.5, 0.3333, 0.4495], ["N", 0.6667, 0.6667, 0.4495], ["N", 0.8333, 1.0, 0.4495], ["N", 0.6667, 0.1667, 0.4495], ["N", 0.8333, 0.5, 0.4495], ["N", 0.0, 0.8333, 0.4495], ["N", 1.0, 0.3333, 0.4495], ["Ga", 0.1667, 0.6667, 0.4099], ["Ga", 0.3333, 1.0, 0.4099], ["Ga", 0.1667, 0.1667, 0.4099], ["Ga", 0.3333, 0.5, 0.4099], ["Ga", 0.5, 0.8333, 0.4099], ["Ga", 0.5, 0.3333, 0.4099], ["Ga", 0.6667, 0.6667, 0.4099], ["Ga", 0.8333, 1.0, 0.4099], ["Ga", 0.6667, 0.1667, 0.4099], ["Ga", 0.8333, 0.5, 0.4099], ["Ga", 0.0, 0.8333, 0.4099], ["Ga", 1.0, 0.3333, 0.4099], ["N", 0.0, 0.5, 0.397], ["N", 0.1667, 0.8333, 0.397], ["N", 0.0, 0.0, 0.397], ["N", 0.1667, 0.3333, 0.397], ["N", 0.3333, 0.6667, 0.397], ["N", 0.3333, 0.1667, 0.397], ["N", 0.5, 0.5, 0.397], ["N", 0.6667, 0.8333, 0.397], ["N", 0.5, 0.0, 0.397], ["N", 0.6667, 0.3333, 0.397], ["N", 0.8333, 0.6667, 0.397], ["N", 0.8333, 0.1667, 0.397], ["Ga", 0.0, 0.5, 0.3574], ["Ga", 0.1667, 0.8333, 0.3574], ["Ga", 0.0, 0.0, 0.3574], ["Ga", 0.1667, 0.3333, 0.3574], ["Ga", 0.3333, 0.6667, 0.3574], ["Ga", 0.3333, 0.1667, 0.3574], ["Ga", 0.5, 0.5, 0.3574], ["Ga", 0.6667, 0.8333, 0.3574], ["Ga", 0.5, 0.0, 0.3574], ["Ga", 0.6667, 0.3333, 0.3574], ["Ga", 0.8333, 0.6667, 0.3574], ["Ga", 0.8333, 0.1667, 0.3574], ["N", 0.1667, 0.6667, 0.3444], ["N", 0.3333, 1.0, 0.3444], ["N", 0.1667, 0.1667, 0.3444], ["N", 0.3333, 0.5, 0.3444], ["N", 0.5, 0.8333, 0.3444], ["N", 0.5, 0.3333, 0.3444], ["N", 0.6667, 0.6667, 0.3444], ["N", 0.8333, 1.0, 0.3444], ["N", 0.6667, 0.1667, 0.3444], ["N", 0.8333, 0.5, 0.3444], ["N", 0.0, 0.8333, 0.3444], ["N", 1.0, 0.3333, 0.3444], ["H", 0.3333, 1.0, 0.3238], ["H", 0.1667, 0.1667, 0.3238], ["H", 0.3333, 0.5, 0.3238], ["H", 0.5, 0.8333, 0.3238], ["H", 0.6667, 0.6667, 0.3238], ["H", 0.6667, 0.1667, 0.3238], ["H", 0.8333, 0.5, 0.3238], ["H", 0.0, 0.8333, 0.3238], ["H", 1.0, 0.3333, 0.3238], ["Ga", 0.0027, 0.5029, 0.9995], ["Ga", 0.1698, 0.8345, 0.9975], ["Ga", 0.0038, 0.0027, 0.0018], ["Ga", 0.1652, 0.3328, 0.0033], ["Ga", 0.3381, 0.6708, 0.0007], ["Ga", 0.3327, 0.1715, 0.0001], ["Ga", 0.5047, 0.5008, 0.0039], ["Ga", 0.6703, 0.838, 0.0015], ["Ga", 0.4914, 0.992, 0.9989], ["Ga", 0.6694, 0.334, 0.998], ["Ga", 0.8361, 0.6682, 0.0017], ["Ga", 0.8377, 0.1689, 0.9968], ["N", 0.1715, 0.6703, 0.0123], ["N", 0.331, 0.0032, 0.0123], ["N", 0.1674, 0.1684, 0.0146], ["N", 0.3361, 0.5026, 0.0137], ["N", 0.5029, 0.8339, 0.0138], ["N", 0.5049, 0.334, 0.0132], ["N", 0.6709, 0.6697, 0.014], ["N", 0.8369, 0.0048, 0.0127], ["N", 0.6648, 0.1621, 0.0099], ["N", 0.835, 0.5011, 0.0126], ["N", 0.0022, 0.8334, 0.0133], ["N", 0.9981, 0.3344, 0.0129], ["Ga", 0.1671, 0.6677, 0.0521], ["Ga", 0.3324, 1.0, 0.0519], ["Ga", 0.1671, 0.1665, 0.0534], ["Ga", 0.3334, 0.5009, 0.0533], ["Ga", 0.5002, 0.8336, 0.0529], ["Ga", 0.5009, 0.3323, 0.0527], ["Ga", 0.668, 0.6678, 0.0534], ["Ga", 0.8342, 0.0017, 0.0523], ["Ga", 0.6664, 0.1656, 0.0511], ["Ga", 0.8334, 0.4998, 0.0523], ["Ga", 0.001, 0.8334, 0.0526], ["Ga", 0.9985, 0.3331, 0.0524], ["N", 0.0, 0.5, 0.0655], ["N", 0.1667, 0.8333, 0.0655], ["N", 0.0, 0.0, 0.0655], ["N", 0.1667, 0.3333, 0.0655], ["N", 0.3333, 0.6667, 0.0655], ["N", 0.3333, 0.1667, 0.0655], ["N", 0.5, 0.5, 0.0655], ["N", 0.6667, 0.8333, 0.0655], ["N", 0.5, 0.0, 0.0655], ["N", 0.6667, 0.3333, 0.0655], ["N", 0.8333, 0.6667, 0.0655], ["N", 0.8333, 0.1667, 0.0655], ["Ga", 0.0, 0.5, 0.1051], ["Ga", 0.1667, 0.8333, 0.1051], ["Ga", 0.0, 0.0, 0.1051], ["Ga", 0.1667, 0.3333, 0.1051], ["Ga", 0.3333, 0.6667, 0.1051], ["Ga", 0.3333, 0.1667, 0.1051], ["Ga", 0.5, 0.5, 0.1051], ["Ga", 0.6667, 0.8333, 0.1051], ["Ga", 0.5, 0.0, 0.1051], ["Ga", 0.6667, 0.3333, 0.1051], ["Ga", 0.8333, 0.6667, 0.1051], ["Ga", 0.8333, 0.1667, 0.1051], ["N", 0.1667, 0.6667, 0.118], ["N", 0.3333, 1.0, 0.118], ["N", 0.1667, 0.1667, 0.118], ["N", 0.3333, 0.5, 0.118], ["N", 0.5, 0.8333, 0.118], ["N", 0.5, 0.3333, 0.118], ["N", 0.6667, 0.6667, 0.118], ["N", 0.8333, 1.0, 0.118], ["N", 0.6667, 0.1667, 0.118], ["N", 0.8333, 0.5, 0.118], ["N", 0.0, 0.8333, 0.118], ["N", 1.0, 0.3333, 0.118], ["Ga", 0.1667, 0.6667, 0.1576], ["Ga", 0.3333, 1.0, 0.1576], ["Ga", 0.1667, 0.1667, 0.1576], ["Ga", 0.3333, 0.5, 0.1576], ["Ga", 0.5, 0.8333, 0.1576], ["Ga", 0.5, 0.3333, 0.1576], ["Ga", 0.6667, 0.6667, 0.1576], ["Ga", 0.8333, 1.0, 0.1576], ["Ga", 0.6667, 0.1667, 0.1576], ["Ga", 0.8333, 0.5, 0.1576], ["Ga", 0.0, 0.8333, 0.1576], ["Ga", 1.0, 0.3333, 0.1576], ["N", 0.0, 0.5, 0.1705], ["N", 0.1667, 0.8333, 0.1705], ["N", 0.0, 0.0, 0.1705], ["N", 0.1667, 0.3333, 0.1705], ["N", 0.3333, 0.6667, 0.1705], ["N", 0.3333, 0.1667, 0.1705], ["N", 0.5, 0.5, 0.1705], ["N", 0.6667, 0.8333, 0.1705], ["N", 0.5, 0.0, 0.1705], ["N", 0.6667, 0.3333, 0.1705], ["N", 0.8333, 0.6667, 0.1705], ["N", 0.8333, 0.1667, 0.1705], ["Ga", 0.0, 0.5, 0.2101], ["Ga", 0.1667, 0.8333, 0.2101], ["Ga", 0.0, 0.0, 0.2101], ["Ga", 0.1667, 0.3333, 0.2101], ["Ga", 0.3333, 0.6667, 0.2101], ["Ga", 0.3333, 0.1667, 0.2101], ["Ga", 0.5, 0.5, 0.2101], ["Ga", 0.6667, 0.8333, 0.2101], ["Ga", 0.5, 0.0, 0.2101], ["Ga", 0.6667, 0.3333, 0.2101], ["Ga", 0.8333, 0.6667, 0.2101], ["Ga", 0.8333, 0.1667, 0.2101], ["N", 0.1667, 0.6667, 0.2231], ["N", 0.3333, 1.0, 0.2231], ["N", 0.1667, 0.1667, 0.2231], ["N", 0.3333, 0.5, 0.2231], ["N", 0.5, 0.8333, 0.2231], ["N", 0.5, 0.3333, 0.2231], ["N", 0.6667, 0.6667, 0.2231], ["N", 0.8333, 1.0, 0.2231], ["N", 0.6667, 0.1667, 0.2231], ["N", 0.8333, 0.5, 0.2231], ["N", 0.0, 0.8333, 0.2231], ["N", 1.0, 0.3333, 0.2231], ["H", 0.3333, 1.0, 0.2437], ["H", 0.1667, 0.1667, 0.2437], ["H", 0.3333, 0.5, 0.2437], ["H", 0.5, 0.8333, 0.2437], ["H", 0.6667, 0.6667, 0.2437], ["H", 0.6667, 0.1667, 0.2437], ["H", 0.8333, 0.5, 0.2437], ["H", 0.0, 0.8333, 0.2437], ["H", 1.0, 0.3333, 0.2437], ["O", 0.8244, 0.7033, 0.962], ["O", 0.4924, 0.1422, 0.5936], ["Ge", 0.1634, 0.4876, 0.6218], ["O", 0.5409, 0.5244, 0.8256], ["Ge", 0.4645, 0.0856, 0.7463], ["Ge", 0.639, 0.3074, 0.9305], ["O", 0.9473, 0.0879, 0.8351], ["O", 0.8799, 0.4539, 0.726], ["O", 0.6639, 0.5882, 0.7723], ["O", 0.9774, 0.2309, 0.6931], ["Ge", 0.7294, 0.2518, 0.6258], ["Ge", 0.6007, 0.0448, 0.9054], ["O", 0.575, 0.1915, 0.6447], ["Ge", 0.6628, 0.6903, 0.9498], ["Ti", 0.8337, 0.7955, 0.6847], ["O", 0.3567, 0.6423, 0.9609], ["Ge", 0.0743, 0.0206, 0.9003], ["O", 0.5163, 0.5309, 0.9653], ["O", 0.0796, 0.4128, 0.755], ["Ge", 0.2265, 0.2089, 0.94], ["O", 0.8745, 0.6801, 0.7047], ["O", 0.5817, 0.405, 0.701], ["Ge", 0.4078, 0.0942, 0.6294], ["O", 0.7066, 0.226, 0.6976], ["O", 0.0315, 0.0069, 0.9648], ["Ti", 0.695, 0.3497, 0.7182], ["O", 0.7533, 0.4599, 0.8079], ["O", 0.6595, 0.7582, 0.6913], ["O", 0.1101, 0.8009, 0.9615], ["Ge", 0.0167, 0.7636, 0.7271], ["Ge", 0.2436, 0.2705, 0.6333], ["O", 0.6247, 0.668, 0.9161], ["O", 0.7129, 0.0114, 0.6681], ["Ti", 0.0575, 0.546, 0.9286], ["O", 0.1772, 0.0633, 0.8118], ["O", 0.1002, 0.0211, 0.8667], ["O", 0.6602, 0.5474, 0.6539], ["Ge", 0.3796, 0.798, 0.9398], ["O", 0.4482, 0.4905, 0.8761], ["O", 0.1401, 0.8833, 0.7047], ["O", 0.512, 0.9823, 0.7648], ["Ge", 0.5253, 0.1456, 0.8485], ["O", 0.3018, 0.6492, 0.6041], ["Ge", 0.5076, 0.4496, 0.6751], ["O", 0.7109, 0.8486, 0.7523], ["O", 0.0211, 0.5159, 0.9634], ["O", 0.4263, 0.7769, 0.6794], ["O", 0.4139, 0.048, 0.8224], ["O", 0.4514, 0.3002, 0.7994], ["O", 0.9902, 0.9798, 0.6024], ["O", 0.6992, 0.2157, 0.8397], ["O", 0.5509, 0.3929, 0.9207], ["O", 0.2948, 0.0263, 0.6589], ["O", 0.949, 0.8079, 0.7549], ["Ge", 0.2733, 0.0433, 0.6934], ["Ge", 0.1196, 0.127, 0.8376], ["Ge", 0.3434, 0.1159, 0.7986], ["O", 0.0896, 0.1478, 0.6499], ["O", 0.7186, 0.3939, 0.6076], ["O", 0.4844, 0.2741, 0.8592], ["Ge", 0.7903, 0.7704, 0.7696], ["O", 0.8066, 0.1706, 0.75], ["Ge", 0.9459, 0.2683, 0.7717], ["O", 0.229, 0.4356, 0.6494], ["O", 0.1873, 0.6354, 0.6475], ["O", 0.7639, 0.1559, 0.6027], ["O", 0.0143, 0.4622, 0.6051], ["O", 0.6149, 0.9649, 0.7209], ["Ge", 0.8234, 0.3699, 0.8241], ["O", 0.1654, 0.5359, 0.7037], ["O", 0.0173, 0.3731, 0.917], ["Ge", 0.814, 0.1863, 0.6786], ["O", 0.1059, 0.6856, 0.7418], ["O", 0.9583, 0.8577, 0.9152], ["O", 0.6874, 0.8315, 0.6059], ["O", 0.3867, 0.8892, 0.9687], ["Ge", 0.0576, 0.5163, 0.7311], ["O", 0.9167, 0.4706, 0.8533], ["Ge", 0.8435, 0.8462, 0.6168], ["O", 0.2435, 0.302, 0.8437], ["Ge", 0.0606, 0.1344, 0.6851], ["O", 0.1318, 0.7869, 0.6036], ["O", 0.7787, 0.0909, 0.905], ["O", 0.7047, 0.3721, 0.9622], ["Ti", 0.2966, 0.5899, 0.678], ["O", 0.4119, 0.5236, 0.6875], ["O", 0.1923, 0.3417, 0.9661], ["Ge", 0.9146, 0.1993, 0.927], ["O", 0.3987, 0.3191, 0.6521], ["O", 0.2961, 0.1617, 0.6118], ["O", 0.8591, 0.301, 0.6506], ["O", 0.3429, 0.213, 0.9644], ["O", 0.6626, 0.8305, 0.9643], ["O", 0.9515, 0.5929, 0.9082], ["Ge", 0.8393, 0.4847, 0.8826], ["O", 0.8786, 0.8262, 0.6495], ["Ge", 0.8718, 0.0201, 0.8028], ["Ge", 0.2521, 0.7679, 0.6226], ["O", 0.511, 0.0376, 0.8761], ["O", 0.2309, 0.0835, 0.9183], ["O", 0.7319, 0.5556, 0.876], ["O", 0.8598, 0.1713, 0.9602], ["O", 0.5976, 0.2625, 0.7489], ["O", 0.3174, 0.059, 0.7657], ["O", 0.9297, 0.3441, 0.8026], ["O", 0.4199, 0.0755, 0.7121], ["O", 0.5194, 0.8712, 0.918], ["Ge", 0.5991, 0.8783, 0.6913], ["O", 0.9393, 0.9697, 0.6975], ["O", 0.0049, 0.1543, 0.7824], ["O", 0.5564, 0.125, 0.9317], ["O", 0.7457, 0.3278, 0.9019], ["O", 0.8505, 0.8514, 0.8014], ["O", 0.7167, 0.0113, 0.7942], ["Ge", 0.426, 0.3885, 0.8468], ["O", 0.4026, 0.9281, 0.6229], ["O", 0.221, 0.1702, 0.6997], ["O", 0.8123, 0.6698, 0.6044], ["O", 0.1897, 0.3438, 0.6047], ["O", 0.2335, 0.6934, 0.921], ["O", 0.3121, 0.38, 0.9226], ["Ge", 0.6057, 0.4681, 0.7986], ["Ge", 0.5873, 0.519, 0.8957], ["Ge", 0.344, 0.4817, 0.951], ["O", 0.5139, 0.4854, 0.6036], ["Ge", 0.9957, 0.8492, 0.9492], ["O", 0.0458, 0.1474, 0.9201], ["Ge", 0.6657, 0.5173, 0.6195], ["Ge", 0.6739, 0.9899, 0.7565]]}, "definitions": "The barrier for holes is the channel's valence edge less the insulator's, and that for electrons is the insulator's conduction edge less the channel's. By our own rule, the glass's valence edge passes over one filled level for every 20 anions, which in oxides usually puts it 0.2 to 0.7 eV under the highest, and with nitrogen can put it further. Its conduction edge passes over up to as many empty levels that are spread over fewer than ten atoms.", "run_times": ["r²SCAN and HSE06 on the channel's crystal (4 atoms): 11 s on 16 vCPUs (Intel Xeon).", "melt, quench and vibrations of the glass with PET-MAD, 6 runs (114 atoms): 1,868 to 2,656 s each on 4 vCPUs (AMD EPYC).", "r²SCAN relaxation of the glass in the DFT code, 6 runs (114 atoms): 169 to 753 s each on 16 vCPUs (AMD EPYC).", "levels of the glass in the DFT code, once with HSE06 and twice with dielectric-dependent PBE0, 6 runs (114 atoms): 479 to 889 s each on 16 vCPUs (AMD EPYC, Intel Xeon).", "melt and quench of the insulator on the channel with PET-MAD, 10 runs (297 atoms): 1,477 to 2,545 s each on 16 vCPUs (AMD EPYC).", "r²SCAN relaxation of the stack in the DFT code, 10 runs (387 atoms): 447 to 1,487 s each on 16 vCPUs (Intel Xeon)."]}